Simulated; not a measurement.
{"formula": "Nb4InC2O", "space_group": "P-6m2", "property": "orbital make-up of the electronic states", "method": {"name": "r²SCAN, with Löwdin's projections of the states", "program": "our DFT code", "known_error": "In our tests on 61 crystals, our DFT code and VASP agreed within 0.05 eV on a centre and 1 point on a share nine times in ten, but another choice of orbitals often changes a share by 10 to 60% of itself, and typically moves a centre by 0.1 eV, or by 0.3 for an early metal's d and 0.7 for a metal's p."}, "notes": ["Our DFT code projects the states on free atoms' orbitals, made orthogonal by Löwdin's method, and our own script averages over energy, so counts and shares are approximate.", "A shell's centre is the mean energy of the middle 80% of its filled states, over all its element's atoms, and its marks are the means around their 10% and 90% points. Its count includes its share of the bonds, so a formally empty shell has one too.", "What a shell has below the lowest energy that is counted, as in the 2s bands of N, O and F, is left out, so its count can be short.", "Energies are from the Fermi level, and states are counted down to −12 eV, or −17 for In 5s. A shell may have gaps between its marks, so its centre is a mean and needn't be a level. Weight in a distant band can pull a mark far out, and the centre too.", "Densities of states are of both spins, and are converged to about 5%, except beside narrow peaks and in dips. Those at the Fermi level are averaged over about 0.1 eV, so beside a steep edge they take in its tail.", "The rest of the states lies in shells that aren't named, such as most elements' outer s, or in no orbital, as between the atoms. Most metals' empty p shells aren't projected on, so their neighbours' counts and shares take in part of that weight.", "These states are calculated without spin–orbit coupling, which would split In 5p."], "structure": {"cell": {"a": 3.188, "c": 12.47}, "sites": [["Nb", "2g", 0, 0, 0.3781], ["Nb", "2h", "1/3", "2/3", 0.1952], ["In", "1a", 0, 0, 0], ["C", "2i", "2/3", "1/3", 0.2867], ["O", "1d", "1/3", "2/3", 0.5]], "relaxed_in": "r²SCAN", "starting_structure": "a calculated one from the Open Quantum Materials Database"}, "values": {"filled_shells": {"Nb 4d": {"electrons_per_atom": 3.7, "centre_eV": -3.44, "lower_mark_eV": -6.6, "upper_mark_eV": -0.6}, "In 5s": {"electrons_per_atom": 1.1, "centre_eV": -6.05, "lower_mark_eV": -8.9, "upper_mark_eV": -2.8}, "In 5p": {"electrons_per_atom": 2.1, "centre_eV": -3.31, "lower_mark_eV": -7.3, "upper_mark_eV": -1.3}, "C 2p": {"electrons_per_atom": 3.2, "centre_eV": -5.1, "lower_mark_eV": -6.4, "upper_mark_eV": -3.9}, "O 2p": {"electrons_per_atom": 4.9, "centre_eV": -6.71, "lower_mark_eV": -7.8, "upper_mark_eV": -4.5}}, "states_at_the_fermi_level_per_eV_per_atom": 0.35, "mean_states_per_eV_per_atom_in_ranges_from_the_fermi_level": {"−1.5 to 0 eV": 0.32, "−0.3 to 0 eV": 0.43, "0 to 0.3 eV": 0.37, "0 to 1.5 eV": 0.65}, "shares_at_the_fermi_level_percent": {"Nb 4d": 79, "In 5p": 6, "C 2p": 6, "O 2p": 4, "In 5s": 2, "the rest": 4}, "states_at_the_fermi_level_per_eV_per_atom_of_its_element": {"Nb 4d": 0.54, "In 5s": 0.053, "In 5p": 0.18, "C 2p": 0.081, "O 2p": 0.098}}, "ground_state": {"method": "r²SCAN", "program": "our DFT code", "energy_above_hull_meV_per_atom": 104, "magnetic_order": "none"}, "notes_on_the_results": {"notes": ["Within 1.5 eV of the Fermi level the density of states, per eV and atom and averaged over about 0.1 eV, is highest (0.90) at the upper end of that range. Within 1.5 eV of the Fermi level it is lowest (0.24) at −0.70 eV."]}, "run_times": {"this_property": ["Our DFT code, r²SCAN single point with density of states (8 atoms, 507 k-points, 3,456-point k-mesh for the density of states): 2.1 min on 4 vCPUs (Intel Xeon)."]}}